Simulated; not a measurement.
{"material": "amorphous SiO₂/largely crystalline HfO₂ with an oxide layer of 75% Ca and 25% Mg", "family": "dipole layers between amorphous silica and largely crystalline hafnia", "design": {"dopant": "Ca", "codopant": "Mg", "share": 25}, "added_cations_1e14_per_cm2": {"Ca": 5.44, "Mg": 1.81}, "method": "Learned potentials made this structure. NEP89 quenched the two films, and PET-MAD relaxed them, and then, with every mass set to 25 u, melted the middle of the stack at 5000 K, held it at 3200 K for 4.5 ps, cooled it to 1400 K in 9 ps and then to 100 K, and relaxed it. r²SCAN at 500 eV (PAW, Γ point, dipole correction) then relaxed it for up to 12 steps, towards 0.12 eV/Å. Atoms tagged 0 stayed where the potentials put them, and those tagged 2 moved as one body. The undoped stacks' and crystalline oxides' values were calculated beforehand in the DFT code, with the same PAW files. A threshold shift is the vacuum step of a blank, which is the same stack with a layer of HfO₂, less this stack's.", "check_against_measurements": "This method missed its check: for six elements, differences between mean shifts were 0.32 V off, where 0.25 was allowed and predicting no change gives 0.44. That supports a large change's direction, and not its size. The other quantities are unchecked. No measured shift was compared for Ca.", "limits": "There is no silicon channel, gate metal or fixed charge, and the layer was put at the interface by hand. The potentials have no explicit long-range electrostatics. PET-MAD's energies favour large dipoles more than r²SCAN's do, so it probably exaggerates differences between layers. The slab's free faces can set its gap. The melt's height is fixed by an assumed volume for each oxide, which the added thickness mostly repeats.", "note": "This is one small glass. Its step scatters from glass to glass by 0.6 to 1.2 V, depending on the layer, so only the mean of many is a prediction. A state's shares are as the DFT code divides it among the atoms, and another division would give other shares.", "zero_of_the_shifts": "The blank only adds HfO₂ to HfO₂, which should shift nothing, yet its vacuum step lies 0.26 ± 0.05 V from that of the stack with no layer, for an unknown cause. So the zero of these shifts is unsure by about that much, and those from the blank were mostly more negative than the measured ones.", "threshold_shift_of_all_cells_V": {"mean": -0.756, "standard_error": 0.079, "cells": 127, "mean_from_the_stack_with_no_layer": -0.495}, "r2SCAN": {"vacuum_step_hafnia_less_silica_eV": -1.663, "slab_gap_eV": 3.77, "highest_filled_state_shares": {"O": 0.95, "Si": 0.04, "Hf": 0.0, "Ca": 0.0, "Mg": 0.01}, "lowest_empty_state_shares": {"O": 0.42, "Si": 0.0, "Hf": 0.58, "Ca": 0.0, "Mg": 0.0}, "threshold_shift_V": 0.119, "largest_force_left_eV_per_angstrom": 0.093, "dopants": {"Ca": {"effective_coordination_number": 4.95, "oxygen_bond_angstrom": 2.365, "share_of_its_oxygens_on_Si": 0.64, "share_of_its_oxygens_on_Hf": 0.44}, "Mg": {"effective_coordination_number": 4.75, "oxygen_bond_angstrom": 2.061, "share_of_its_oxygens_on_Si": 0.64, "share_of_its_oxygens_on_Hf": 0.64}}, "Si_O_Si_bridges": 41, "oxygens_on_one_Si": 14, "O_O_bonds": 0}, "structure_from_the_learned_potentials": {"cell_angstrom": [10.5, 10.5, 29.0], "elements": "O Si Si Si O O O Si O O O O O O O Si O O Si Si O O Si O O Si O O Si O Si O Si O Si O O O Si O O O O O Si Si O O O Si O O O O Si O O Si O O O O O Si O Si O Si Si Si O O O O O Hf O Hf O O Hf Hf Hf Hf Hf O O O Hf O O O O Hf O Hf O O O O O O O O O O O O O Hf O Hf Hf O Hf Hf O O O O Hf Hf O O O Hf O O Hf O Hf Hf Hf O O O Hf O O O O Hf O O Ca Ca Mg Mg Ca O O Ca O O O O Ca Ca O O", "tags": "1110101001101010110001001000111010000111111011110110101010000101001110101111211111112121212222212212122212221221222111112111222111222211221221211111111111111111", "positions_angstrom": [[2.047, 10.019, 14.377], [6.816, 9.005, 10.756], [1.886, 7.05, 12.015], [6.634, 8.382, 7.723], [7.72, 10.178, 13.668], [3.826, 2.789, 9.038], [8.286, 8.868, 11.378], [9.465, 2.589, 8.49], [0.504, 2.255, 8.027], [0.005, 8.404, 15.309], [0.62, 7.294, 11.087], [0.215, 10.23, 7.984], [5.859, 7.78, 11.216], [9.564, 5.928, 6.303], [6.198, 10.414, 11.338], [0.152, 10.073, 6.349], [0.606, 2.308, 12.346], [5.591, 2.732, 10.81], [8.408, 1.641, 6.054], [4.251, 2.934, 7.498], [5.741, 6.997, 7.724], [5.16, 1.121, 13.558], [5.97, 5.375, 7.645], [7.142, 5.053, 6.582], [7.44, 4.209, 11.431], [5.689, 0.572, 6.316], [8.088, 7.968, 7.179], [10.138, 7.206, 8.614], [10.348, 1.569, 11.151], [2.312, 5.492, 12.378], [6.061, 4.3, 10.594], [8.391, 1.663, 7.688], [3.971, 2.4, 10.626], [6.766, 9.087, 9.165], [2.854, 0.858, 6.361], [1.548, 0.157, 5.689], [4.211, 0.313, 5.646], [0.998, 0.824, 10.221], [10.365, 6.337, 9.956], [4.405, 6.586, 13.303], [4.898, 5.127, 11.366], [10.312, 9.451, 12.933], [3.032, 3.271, 11.578], [4.683, 4.481, 7.199], [0.865, 9.009, 14.055], [4.564, 7.736, 12.159], [8.814, 6.22, 10.492], [9.467, 2.473, 10.098], [3.076, 2.492, 6.436], [6.784, 7.499, 16.668], [0.65, 4.97, 9.974], [6.43, 4.784, 9.081], [1.641, 7.632, 13.526], [9.149, 4.119, 8.094], [8.468, 5.453, 11.844], [2.651, 0.53, 7.972], [3.188, 7.705, 11.295], [9.586, 7.378, 7.08], [9.504, 0.503, 5.655], [8.792, 3.213, 5.655], [6.974, 1.133, 5.465], [3.821, 0.862, 11.274], [6.045, 9.573, 6.81], [4.908, 0.152, 12.304], [5.433, 1.809, 7.352], [8.686, 4.574, 6.6], [9.059, 0.799, 11.789], [8.805, 9.863, 12.562], [3.914, 5.006, 12.725], [1.196, 0.878, 8.605], [5.527, 8.147, 15.919], [10.424, 8.464, 6.183], [8.641, 5.156, 19.866], [8.408, 2.423, 19.792], [10.253, 5.078, 18.034], [9.565, 9.622, 16.68], [10.228, 1.393, 21.72], [3.11, 6.924, 18.928], [0.841, 10.204, 17.41], [9.196, 0.788, 15.669], [3.224, 3.857, 19.403], [10.14, 6.55, 19.403], [10.042, 3.53, 19.306], [10.241, 2.47, 15.805], [6.728, 5.172, 23.108], [10.281, 7.888, 17.942], [4.979, 9.124, 23.473], [1.862, 5.418, 19.424], [4.98, 7.756, 22.002], [2.725, 7.037, 17.036], [3.224, 3.922, 21.522], [6.728, 6.64, 21.714], [10.231, 3.922, 21.526], [10.228, 5.171, 23.111], [3.226, 1.393, 21.717], [2.047, 1.366, 17.66], [4.975, 3.875, 23.473], [1.481, 9.121, 23.474], [6.005, 0.042, 19.256], [10.227, 6.641, 21.718], [6.504, 3.963, 18.2], [1.48, 3.874, 23.485], [1.477, 1.064, 23.535], [8.478, 1.067, 23.534], [3.635, 0.141, 17.703], [8.474, 6.319, 23.532], [6.735, 3.92, 21.525], [4.979, 1.065, 23.527], [4.459, 8.282, 19.636], [4.978, 2.506, 22.002], [6.735, 9.169, 21.519], [8.377, 5.104, 14.53], [1.477, 7.756, 22.0], [1.477, 6.318, 23.532], [8.479, 7.758, 22.0], [4.034, 10.239, 19.578], [3.227, 3.053, 17.615], [9.68, 4.772, 12.673], [7.684, 8.867, 16.903], [1.401, 7.873, 19.898], [10.228, 10.418, 23.106], [6.596, 1.945, 18.817], [1.449, 2.802, 19.843], [7.356, 3.473, 14.535], [3.23, 6.642, 21.718], [6.73, 10.421, 23.104], [10.23, 9.17, 21.518], [10.479, 2.342, 17.726], [6.686, 5.406, 19.439], [8.621, 7.79, 19.971], [1.477, 2.509, 22.009], [8.48, 2.51, 22.007], [3.227, 10.417, 23.104], [8.483, 3.876, 23.484], [6.591, 6.99, 18.226], [1.595, 1.961, 15.663], [3.227, 5.17, 23.109], [6.732, 1.392, 21.715], [6.374, 1.625, 16.919], [4.98, 6.318, 23.535], [8.481, 9.124, 23.476], [0.319, 9.613, 19.35], [3.227, 9.169, 21.517], [9.053, 10.227, 18.698], [5.456, 3.421, 15.915], [7.205, 2.08, 12.694], [1.023, 4.124, 11.656], [7.397, 9.111, 19.137], [6.45, 10.391, 15.475], [4.528, 5.471, 19.406], [1.928, 0.267, 19.608], [3.496, 8.234, 15.222], [4.498, 9.19, 12.941], [7.573, 6.301, 15.908], [7.7, 6.251, 13.014], [10.089, 4.427, 15.362], [0.646, 6.337, 16.354], [2.608, 1.81, 13.567], [4.812, 2.399, 19.865], [4.106, 4.007, 13.952]]}, "structure_after_r2SCAN": {"cell_angstrom": [10.5, 10.5, 29.0], "elements": "O Si Si Si O O O Si O O O O O O O Si O O Si Si O O Si O O Si O O Si O Si O Si O Si O O O Si O O O O O Si Si O O O Si O O O O Si O O Si O O O O O Si O Si O Si Si Si O O O O O Hf O Hf O O Hf Hf Hf Hf Hf O O O Hf O O O O Hf O Hf O O O O O O O O O O O O O Hf O Hf Hf O Hf Hf O O O O Hf Hf O O O Hf O O Hf O Hf Hf Hf O O O Hf O O O O Hf O O Ca Ca Mg Mg Ca O O Ca O O O O Ca Ca O O", "tags": "1110101001101010110001001000111010000111111011110110101010000101001110101111211111112121212222212212122212221221222111112111222111222211221221211111111111111111", "positions_angstrom": [[2.308, 10.281, 14.115], [6.96, 9.071, 10.742], [2.008, 7.163, 11.99], [6.634, 8.382, 7.723], [8.035, 10.071, 13.839], [3.826, 2.789, 9.038], [8.44, 8.978, 11.343], [9.465, 2.589, 8.49], [0.504, 2.255, 8.027], [0.194, 8.911, 15.138], [0.737, 7.321, 11.056], [0.215, 10.23, 7.984], [6.012, 7.851, 11.243], [9.564, 5.928, 6.303], [6.382, 10.496, 11.31], [0.152, 10.073, 6.349], [0.642, 2.425, 12.339], [5.624, 2.834, 10.828], [8.408, 1.641, 6.054], [4.251, 2.934, 7.498], [5.741, 6.997, 7.724], [5.443, 1.252, 13.518], [5.97, 5.375, 7.645], [7.142, 5.053, 6.582], [7.453, 4.349, 11.464], [5.689, 0.572, 6.316], [8.088, 7.968, 7.179], [10.138, 7.206, 8.614], [10.375, 1.647, 11.171], [2.448, 5.616, 12.398], [6.086, 4.387, 10.608], [8.391, 1.663, 7.688], [4.025, 2.457, 10.61], [6.766, 9.087, 9.165], [2.854, 0.858, 6.361], [1.548, 0.157, 5.689], [4.211, 0.313, 5.646], [0.994, 0.863, 10.227], [10.438, 6.363, 9.943], [4.549, 6.768, 13.328], [4.936, 5.255, 11.357], [10.556, 9.644, 12.676], [3.018, 3.293, 11.497], [4.683, 4.481, 7.199], [1.091, 9.304, 13.848], [4.702, 7.885, 12.145], [8.885, 6.276, 10.464], [9.467, 2.505, 10.099], [3.076, 2.492, 6.436], [7.151, 7.968, 16.645], [0.726, 5.004, 9.942], [6.43, 4.784, 9.081], [1.775, 7.817, 13.485], [9.149, 4.119, 8.094], [8.523, 5.564, 11.831], [2.651, 0.53, 7.972], [3.321, 7.826, 11.292], [9.586, 7.378, 7.08], [9.504, 0.503, 5.655], [8.792, 3.213, 5.655], [6.974, 1.133, 5.465], [3.966, 0.935, 11.303], [6.045, 9.573, 6.81], [5.125, 0.284, 12.278], [5.433, 1.809, 7.352], [8.686, 4.574, 6.6], [9.068, 0.944, 11.878], [8.958, 9.945, 12.562], [4.062, 5.229, 12.77], [1.196, 0.878, 8.605], [5.792, 8.468, 15.954], [10.424, 8.464, 6.183], [9.099, 5.808, 19.657], [8.904, 3.068, 19.594], [10.701, 5.678, 17.811], [9.78, 10.22, 16.408], [10.721, 2.052, 21.488], [3.492, 7.416, 18.699], [1.067, 10.805, 17.138], [9.485, 1.394, 15.391], [3.679, 4.372, 19.176], [10.615, 7.15, 19.171], [10.549, 4.142, 19.078], [10.633, 2.977, 15.573], [7.221, 5.831, 22.877], [10.647, 8.504, 17.718], [5.472, 9.783, 23.242], [2.259, 5.958, 19.287], [5.472, 8.415, 21.771], [2.972, 7.474, 16.843], [3.717, 4.58, 21.291], [7.221, 7.299, 21.482], [10.724, 4.58, 21.294], [10.72, 5.829, 22.88], [3.719, 2.051, 21.486], [2.426, 1.823, 17.404], [5.468, 4.534, 23.242], [1.974, 9.78, 23.243], [6.308, 0.626, 19.149], [10.72, 7.299, 21.487], [7.037, 4.446, 17.949], [1.973, 4.533, 23.254], [1.97, 1.722, 23.304], [8.971, 1.726, 23.302], [4.002, 0.548, 17.353], [8.967, 6.978, 23.301], [7.228, 4.578, 21.294], [5.472, 1.724, 23.296], [4.862, 8.787, 19.37], [5.471, 3.165, 21.77], [7.228, 9.828, 21.288], [8.572, 5.476, 14.521], [1.97, 8.414, 21.768], [1.97, 6.976, 23.301], [8.972, 8.416, 21.769], [4.372, 10.687, 19.278], [3.669, 3.492, 17.409], [9.736, 4.87, 12.636], [7.945, 9.409, 16.818], [1.847, 8.48, 19.654], [10.721, 11.076, 22.874], [7.098, 2.447, 18.634], [1.921, 3.36, 19.638], [7.509, 3.889, 14.562], [3.723, 7.3, 21.486], [7.223, 11.08, 22.873], [10.723, 9.829, 21.287], [10.926, 2.942, 17.498], [7.132, 5.813, 19.276], [9.206, 8.533, 19.763], [1.97, 3.167, 21.778], [8.973, 3.169, 21.775], [3.72, 11.076, 22.873], [8.976, 4.534, 23.252], [7.083, 7.515, 18.225], [1.972, 2.391, 15.431], [3.72, 5.828, 22.878], [7.224, 2.05, 21.483], [6.711, 2.032, 16.8], [5.473, 6.976, 23.304], [8.974, 9.783, 23.244], [0.585, 10.159, 19.075], [3.72, 9.828, 21.286], [9.32, 10.886, 18.447], [5.617, 3.801, 15.902], [7.435, 2.396, 12.822], [1.16, 4.201, 11.615], [7.753, 9.674, 18.996], [6.535, 10.715, 15.459], [4.936, 5.987, 19.048], [2.302, 0.778, 19.302], [3.793, 8.604, 15.115], [4.688, 9.331, 12.924], [7.994, 6.831, 15.865], [7.828, 6.476, 12.958], [10.382, 4.914, 15.212], [0.884, 6.879, 16.065], [2.822, 1.965, 13.41], [5.365, 3.147, 19.655], [4.272, 4.148, 13.898]]}, "run_times": ["melt and quench of 2 cells with the learned potential PET-MAD, 64 runs (160 atoms): 1,933 to 5,438 s each on 4 vCPUs (AMD EPYC, Intel Xeon).", "r²SCAN relaxation, 127 runs (160 atoms): 93 to 488 s each on 16 vCPUs (AMD EPYC, Intel Xeon).", "HSE06 single point, 4 runs (160 atoms): 426 to 916 s each on 16 vCPUs (AMD EPYC, Intel Xeon)."]}